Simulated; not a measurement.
{"property": "formation energy and charge levels of a defect in a 2D semiconductor or insulator", "host": "monolayer h-BN (honeycomb)", "formula": "BN", "defect": "Zn on a site of B", "symbol": "Zn_B", "series": ["Atoms on a site of B, in monolayer h-BN, with what is put in changing", "Monolayers with Zn on the site of a cation, with the host changing"], "method": "Plane-wave PAW DFT in our DFT code, on a free-standing monolayer that repeats only in its plane, with no symmetry and no vibrations. r²SCAN+rVV10 made 68 rough relaxations in a cell of 50 sites at one k-point, from different sites, remade bonds, random moves and net spins, and from the lowest neutral shapes among 120 relaxations in the learned potential PET-MAD and in another. r²SCAN+rVV10 relaxed the lowest few at each charge in the main cell of 162 sites at Γ, and HSE06, which has no dispersion here, relaxed the lowest few of those, and each charge's shape at the next. r²SCAN+rVV10 also tried HSE06's lowest. rev-vdW-DF2 relaxed only r²SCAN+rVV10's lowest, or failing that HSE06's. Each of these three functionals has its own lattice, which is held. Forces were brought under 0.025 eV/Å. The charges from −2 to +2 were tried. The screened hybrid is a single point on HSE06's structure. It is r²SCAN with a share of exact exchange that follows the sheet's calculated screening, from 18% at short range to 100% at long range. Spin–orbit coupling is only in the values that name it, which are single points with any moment along the normal. Each listed charge's lowest state in the main cell was tested by our DFT code's search for lower electronic states. A charged cell is corrected to a lone defect by our own form of the dielectric-slab correction (after Komsa and others, Phys. Rev. X 4, 031044), with r²SCAN+rVV10's static polarisabilities and the far atoms' potentials.", "lab_check_and_known_error": "This kind missed its lab check for levels, sites and ionisation energies, and passed it for the type of doping. The levels were measured by tunnelling in Mo and W dichalcogenides on substrates, while these sheets are free, and are themselves uncertain by 0.1 to 0.35 eV. With spin–orbit shifts added, HSE06's one-electron levels missed 21 measured depths by 0.30 eV on average (14% of the gap, against a mark of 10%), mostly by being shallower, and ordered 87% of clearly different pairs rightly. Its charge transition levels missed 12 by 0.29 eV (15%), the screened hybrid's by 0.27 (14%), and both ordered only 55% rightly. HSE06 had the measured type of doping in 24 of 26 cases, and the site, shape or spin in 10 of 14, some of them measured on thicker crystals, and two hosts' ionisation energies missed by 3% on average. Before doubtful measurements were set aside those were 25 of 29, 10 of 15 and, for three hosts, 6%. No formation energy was checked against a measurement. In r²SCAN+rVV10, and mostly in Mo and W dichalcogenides, a cell about twice as large moved formation energies and levels by 0.02 eV on average (under 1% of the mean energy or gap), though a shallow carrier's can move by 0.2. In that functional VASP repeated 49 formation energies to 0.02 eV on average (0.7% of their mean size), and 99 levels to under 0.01 eV (0.3% of the gap). In 59 cases from across this kind, a search with three times the starts found an HSE06 state that was over 0.1 eV lower (4% of a typical gap) at 10 of 195 charges, by up to 0.85 eV, though at none in a Mo or W dichalcogenide.", "definitions": "A defect counts as named while its guests stay near their sites and no other atom leaves its own by most of a bond. Other defects of the same atoms, such as swaps, weren't searched in full. Charge transition levels are thermodynamic, between the lowest shapes and spins found at each charge, and include the weakly screened energy of charging a sheet in vacuum. Of the band gaps, only the screened hybrid's and G₀W₀'s have that energy too, so a level just beyond another method's edge (a negative depth) can be inside a free sheet's gap. The screened hybrid's depths can be a few tenths of an eV too large, as its gap is mostly wider than G₀W₀'s and lacks spin–orbit coupling. A substrate or a dielectric would narrow the gap, and make donors and acceptors shallower. A carrier spreads over the cell if its mean weight on the outer half of the atoms is over 60% of that on all. A charge that is only such a carrier isn't counted, and a method that doesn't hold a charge has no value for its levels. A defect that is positive at mid-gap acts as a donor, and one that is negative as an acceptor, while a neutral one may still be a deep trap. There two charges are given where a level lies within 0.1 eV, and a neutral defect's spread carrier counts as given up. The screening length is 2π times the in-plane polarisability. One-electron levels are Kohn–Sham eigenvalues above that method's valence band, aligned by the far atoms with no charge correction. They're among the ten bands on either side of the last filled one, less those that spread over the cell. Without spin or spin–orbit coupling each holds two electrons. HSE06's solid reservoirs have r²SCAN+rVV10's cells, which are scaled to its own minimum unless they hold layers, chains or molecules. In a limit that is rich in one of the host's elements, the monolayer sets the other's, and no further compound is considered. A method in which the monolayer is unstable against its elements has no such limits. Heights count from the bent sheet, and nearest atoms are in Å from the defect's middle, with z along the normal. Moments are Hirshfeld's. A small v is a vacancy.", "notes": ["The bottom of this sheet's conduction band is a weakly bound state near the vacuum level, so depths from it are less sure.", "Zn_B(+1) bends or strains the whole cell, so its energy depends on the cell's size.", "Zn_B(-1) bends or strains the whole cell, so its energy depends on the cell's size.", "At the charge +2, HSE06 didn't hold a further hole at the defect.", "At the charge -2, r²SCAN+rVV10 didn't hold a further electron at the defect."], "host_values": {"lattice_constants_Å": {"HSE06": [2.495], "r²SCAN+rVV10": [2.499], "rev-vdW-DF2": [2.509]}, "bonds_in_HSE06_Å": {"B–N": [1.44]}, "band_gap_eV": {"HSE06": 5.67, "screened hybrid": 7.72, "r²SCAN+rVV10": 5.21, "rev-vdW-DF2": 4.36, "r²SCAN+rVV10 with spin–orbit coupling": 5.21, "G₀W₀ from r²SCAN, on HSE06's structure": 7.34}, "valence_band_from_the_vacuum_eV": {"HSE06": -6.57, "screened hybrid": -7.85, "r²SCAN+rVV10": -6.04, "rev-vdW-DF2": -5.97, "r²SCAN+rVV10 with spin–orbit coupling": -6.04}, "static_screening_length_in_r²SCAN+rVV10_Å": 8.6, "formation_energy_eV_per_formula_unit": {"HSE06": -2.67, "r²SCAN+rVV10": -2.69, "rev-vdW-DF2": -2.55}}, "formation_energy_when_neutral_eV": {"caution": "Some of these results are doubtful; see the notes after them.", "from hcp Zn and α-B": {"HSE06": 7.15, "r²SCAN+rVV10": 6.83, "rev-vdW-DF2": 6.59}, "on the two limits": "They are lower bounds, since a guest's own compounds with the host's elements may form first, which can raise them by several eV.", "B-rich, with Zn from hcp Zn": {"HSE06": 7.15, "r²SCAN+rVV10": 6.83, "rev-vdW-DF2": 6.59}, "N-rich, with Zn from hcp Zn": {"HSE06": 4.48, "r²SCAN+rVV10": 4.14, "rev-vdW-DF2": 4.04}, "notes_on_the_results": {"caution": ["The defect bends or strains the whole cell, so its energies depend on the cell's size, and a substrate would change them."]}}, "charge_with_the_Fermi_level_at_mid_gap": {"HSE06": "-1", "screened hybrid": "-1", "r²SCAN+rVV10": "-1", "rev-vdW-DF2": "-1"}, "charges_stable_within_the_gap": {"HSE06": [0, -1], "screened hybrid": [1, 0, -1]}, "charge_transition_levels": [{"transition": "(+1/0)", "from_the_vacuum_eV": {"HSE06": -6.79, "screened hybrid": -6.91, "r²SCAN+rVV10": -6.47, "rev-vdW-DF2": -6.43, "r²SCAN+rVV10 with spin–orbit coupling": -6.48}, "above_the_valence_band_eV": {"HSE06": -0.22, "screened hybrid": 0.94, "r²SCAN+rVV10": -0.43, "rev-vdW-DF2": -0.46, "r²SCAN+rVV10 with spin–orbit coupling": -0.43}, "below_the_conduction_band_eV": {"HSE06": 5.89, "screened hybrid": 6.78, "r²SCAN+rVV10": 5.64, "rev-vdW-DF2": 4.82, "r²SCAN+rVV10 with spin–orbit coupling": 5.64}}, {"transition": "(0/-1)", "from_the_vacuum_eV": {"HSE06": -4.72, "screened hybrid": -4.83, "r²SCAN+rVV10": -4.48, "rev-vdW-DF2": -4.59, "r²SCAN+rVV10 with spin–orbit coupling": -4.47}, "above_the_valence_band_eV": {"HSE06": 1.85, "screened hybrid": 3.02, "r²SCAN+rVV10": 1.56, "rev-vdW-DF2": 1.38, "r²SCAN+rVV10 with spin–orbit coupling": 1.57}, "below_the_conduction_band_eV": {"HSE06": 3.82, "screened hybrid": 4.7, "r²SCAN+rVV10": 3.64, "rev-vdW-DF2": 2.98, "r²SCAN+rVV10 with spin–orbit coupling": 3.64}}], "agreement_of_the_methods": "HSE06, r²SCAN+rVV10 and rev-vdW-DF2 agree on the sign of the formation energy from the elements, and span 0.56 eV, or 8% of the largest. HSE06, screened hybrid, r²SCAN+rVV10 and rev-vdW-DF2 agree on its charge at mid-gap. From the vacuum, the 4 functionals' (+1/0) levels span 0.48 eV, or 8% of HSE06's gap. From the vacuum, the 4 functionals' (0/-1) levels span 0.35 eV, or 6% of HSE06's gap.", "states": [{"charge": 1, "method": "HSE06", "net_spin_μB": 2, "structure": "One Zn lies 1.13 Å along the normal from a site of B, with 3 N at 1.87 Å. The sheet bends by 0.8 Å across the cell.", "largest_moments_μB": ["N 0.43", "N 0.43", "N 0.43", "Zn 0.11"], "Bader_charges_e": ["Zn +1.21"], "one_electron_levels_in_the_gap_eV": {"HSE06": ["3.52: up, empty, 70% on Zn, 22% on N, 8% on B", "0.61 (×2): down, empty, 79% on N, 15% on B, 6% on Zn", "3.59: down, empty, 69% on Zn, 22% on N, 9% on B"], "r²SCAN+rVV10 with spin–orbit coupling": ["0.15 (×2): empty", "3.63: empty", "3.72: empty", "5.20: empty"]}, "charge_correction_eV": 0.91, "nearest_atoms": ["Zn 0.00 0.00 1.92", "N 0.00 1.67 1.08", "N 1.45 -0.84 1.07", "N -1.45 -0.84 1.08", "B 1.28 -2.22 0.66", "B 2.56 0.00 0.66", "B 1.28 2.22 0.66", "B -1.28 2.22 0.67", "B -1.28 -2.22 0.67", "B -2.56 0.00 0.67", "N 2.50 1.44 0.57", "N 0.00 -2.88 0.58", "N -2.50 1.44 0.58"], "next_states_found": [{"higher_by_eV": {"HSE06": 0.2}, "net_spin_μB": 0, "structure": "One Zn lies 1.12 Å along the normal from a site of B, with 3 N at 1.84 and 1.89 (×2) Å. The sheet bends by 0.8 Å across the cell. Its moments are opposed (a broken-symmetry state), so this isn't a true gap between multiplets."}]}, {"charge": 0, "method": "HSE06", "net_spin_μB": 1, "structure": "One Zn lies 0.98 Å along the normal from a site of B, with 3 N at 1.82 and 1.86 (×2) Å. The sheet bends by 1.0 Å across the cell.", "largest_moments_μB": ["N 0.33", "N 0.32", "Zn 0.10"], "Bader_charges_e": ["Zn +1.18"], "one_electron_levels_in_the_gap_eV": {"HSE06": ["0.13: up, filled, 85% on N, 12% on B", "4.90: up, empty, 61% on Zn, 26% on N, 13% on B", "0.31: down, filled, 80% on N, 14% on B, 6% on Zn", "1.30: down, empty, 75% on N, 15% on B, 10% on Zn", "4.94: down, empty, 61% on Zn, 26% on N, 13% on B"], "r²SCAN+rVV10 with spin–orbit coupling": ["0.19: filled", "0.32: filled", "0.58: empty", "4.40: empty", "4.46: empty"]}, "nearest_atoms": ["Zn -0.01 -0.01 1.87", "N -1.53 -0.88 1.39", "N 1.48 -0.79 1.09", "N 0.05 1.67 1.09", "B -1.26 2.20 0.76", "B 1.27 -2.18 0.77", "B 2.58 0.01 0.68", "B 1.30 2.23 0.68", "B -2.58 -0.06 0.89", "B -1.34 -2.20 0.89", "N 2.53 1.46 0.58", "N -2.49 1.42 0.77", "N -0.01 -2.87 0.77"]}, {"charge": -1, "method": "HSE06", "net_spin_μB": 0, "structure": "One Zn lies 0.86 Å along the normal from a site of B, with 3 N at 1.84 Å. The sheet bends by 1.2 Å across the cell.", "Bader_charges_e": ["Zn +1.13"], "one_electron_levels_in_the_gap_eV": {"HSE06": ["0.31 (×2): filled, 81% on N, 13% on B, 6% on Zn", "0.53: filled, 85% on N, 11% on B", "1.08 (×2): filled, 73% on N, 15% on B, 12% on Zn"], "r²SCAN+rVV10 with spin–orbit coupling": ["0.39 (×4): filled", "0.53 (×2): filled", "1.25 (×4): filled"]}, "charge_correction_eV": 0.89, "nearest_atoms": ["Zn 0.00 0.00 1.91", "N 0.00 1.76 1.37", "N 1.52 -0.88 1.37", "N -1.52 -0.88 1.39", "B 2.57 -0.04 0.93", "B 1.25 2.24 0.93", "B -1.25 2.24 0.94", "B 1.32 -2.20 0.94", "B -2.57 -0.04 0.95", "B -1.32 -2.20 0.95"]}], "run_times": ["r²SCAN+rVV10 single point in our DFT code (50 atoms): 9 s on 4 vCPUs (AMD EPYC).", "r²SCAN+rVV10 rough relaxations of the search, up to eight in turn, in our DFT code, 15 runs (50 atoms): 37 to 3,173 s each on 4 vCPUs (AMD EPYC, Intel Xeon).", "relaxations with a learned potential, and not DFT (50 atoms): 12 s on one shared H100.", "relaxations with the learned potential PET-MAD, and not DFT (50 atoms): 96 s on 16 vCPUs (AMD EPYC).", "r²SCAN+rVV10 single point in our DFT code, 5 runs (162 atoms): 28 to 76 s each on 16 vCPUs (AMD EPYC).", "r²SCAN+rVV10 relaxation in our DFT code, 6 runs (162 atoms): 96 to 839 s each on 16 vCPUs (AMD EPYC).", "HSE06 single point in our DFT code (162 atoms): 16 s on one H200.", "HSE06 relaxation in our DFT code, 9 runs (162 atoms): 14 to 28 s each on one H200.", "HSE06 search for a lower electronic state in our DFT code, 3 runs (162 atoms): 25 to 34 s each on one H200.", "r²SCAN+rVV10 search for a lower electronic state in our DFT code, 3 runs (162 atoms): 86 to 151 s each on 16 vCPUs (AMD EPYC).", "screened hybrid single point in our DFT code (162 atoms): 33 s on one H200.", "screened hybrid single point with a search for a lower electronic state in our DFT code (162 atoms): 97 s on one H100.", "rev-vdW-DF2 single point in our DFT code (162 atoms): 27 s on 16 vCPUs (AMD EPYC).", "rev-vdW-DF2 relaxation with a search for a lower electronic state in our DFT code, 3 runs (162 atoms): 91 to 332 s each on 16 vCPUs (AMD EPYC).", "r²SCAN+rVV10 spin–orbit single point in our DFT code (162 atoms): 14 s on one H200.", "r²SCAN+rVV10 spin–orbit single point with a search for a lower electronic state in our DFT code (162 atoms): 22 s on one H100.", "screened hybrid single point with a search for a lower electronic state in our DFT code, 2 runs (162 atoms): 35 to 87 s each on one H200.", "r²SCAN+rVV10 spin–orbit single point with a search for a lower electronic state in our DFT code, 2 runs (162 atoms): 13 to 28 s each on one H200."]}